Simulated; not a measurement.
{"formula": "C32H28Cl2CuN4", "space_group": "P-1", "property": "orbital make-up of the electronic states", "method": {"name": "r²SCAN+rVV10, with Löwdin's projections of the states", "program": "our DFT code", "known_error": "In our tests on 61 crystals, our DFT code and VASP agreed within 0.05 eV on a centre and 1 point on a share nine times in ten, but another choice of orbitals often changes a share by 10 to 60% of itself, and typically moves a centre by 0.1 eV, or by 0.3 for an early metal's d and 0.7 for a metal's p."}, "notes": ["Our DFT code projects the states on free atoms' orbitals, made orthogonal by Löwdin's method, and our own script averages over energy, so counts and shares are approximate.", "A shell's centre is the mean energy of the middle 80% of its filled states, over all its element's atoms, and its marks are the means around their 10% and 90% points. Its count includes its share of the bonds, so a formally empty shell has one too.", "Energies are from the valence-band top, and states are counted down to −12 eV. A shell may have gaps between its marks, so its centre is a mean and needn't be a level. Weight in a distant band can pull a mark far out, and the centre too.", "The shares of the highest filled and the lowest empty state are means over any states that are degenerate with them. Those within 0.3 eV can differ, since a flatter band nearby can outweigh that state.", "The rest of the states lies in shells that aren't named, such as most elements' outer s, or in no orbital, as between the atoms. Most metals' empty p shells aren't projected on, so their neighbours' counts and shares take in part of that weight.", "The remaining notes are on the crystal's structure and ground state.", "r²SCAN binds monovalent Cu in halides too weakly against divalent Cu and the metal, by 0.3 to 0.5 eV for each Cu atom in our tests against measurement. So it makes the real CuCl, CuBr and CuI unstable, and halides with less Cu too stable.", "Without a U, the gap in r²SCAN+rVV10 of a compound with moments on an open d shell can be several times too narrow.", "r²SCAN+rVV10 can choose the wrong magnetic order, or give one to a crystal that really has none."], "caution": "Some of these results are doubtful; see the notes after them.", "values": {"filled_shells": {"N 2p": {"electrons_per_atom": 3.3, "centre_eV": -5.51, "lower_mark_eV": -10.0, "upper_mark_eV": -1.6}, "H 1s": {"electrons_per_atom": 0.7, "centre_eV": -6.1, "lower_mark_eV": -10.0, "upper_mark_eV": -3.4}, "Cu 3d": {"electrons_per_atom": 9.3, "centre_eV": -2.41, "lower_mark_eV": -4.3, "upper_mark_eV": -1.1}, "C 2p": {"electrons_per_atom": 2.8, "centre_eV": -5.14, "lower_mark_eV": -9.9, "upper_mark_eV": -1.4}, "Cl 3p": {"electrons_per_atom": 5.6, "centre_eV": -1.56, "lower_mark_eV": -3.4, "upper_mark_eV": -0.7}}, "shares_within_0.3_eV_of_the_valence_band_top_percent": {"C 2p": 68, "Cl 3p": 14, "Cu 3d": 8, "N 2p": 6, "H 1s": 1, "the rest": 3}, "shares_within_0.3_eV_of_the_conduction_band_bottom_percent": {"Cu 3d": 51, "Cl 3p": 28, "N 2p": 11, "C 2p": 2, "the rest": 8}, "shares_of_the_highest_filled_state_percent": {"Cl 3p": 43, "Cu 3d": 28, "N 2p": 17, "C 2p": 4, "the rest": 8}, "shares_of_the_lowest_empty_state_percent": {"Cu 3d": 51, "Cl 3p": 28, "N 2p": 11, "C 2p": 2, "the rest": 8}, "other_spins_edge_below_the_valence_band_top_eV": 0.2, "other_spins_edge_above_the_conduction_band_bottom_eV": 1.66, "top_and_bottom_have_opposite_spins": true}, "structure": {"cell": {"a": 5.901, "b": 7.276, "c": 15.465, "alpha": 101.86, "beta": 96.67, "gamma": 93.99}, "sites": [["N", "2i", 0.1992, 0.2005, 0.0838], ["N", "2i", 0.4864, 0.4185, 0.1346], ["H", "2i", 0.016, 0.9128, 0.5755], ["H", "2i", 0.1103, 0.6557, 0.2931], ["H", "2i", 0.1478, 0.3831, 0.5288], ["H", "2i", 0.1739, 0.4804, 0.8141], ["H", "2i", 0.198, 0.8381, 0.448], ["H", "2i", 0.2573, 0.2328, 0.3427], ["H", "2i", 0.2467, 0.8799, 0.8893], ["H", "2i", 0.2466, 0.4988, 0.9295], ["H", "2i", 0.2383, 0.5705, 0.6824], ["H", "2i", 0.343, 0.3126, 0.8517], ["H", "2i", 0.4051, 0.0443, 0.6511], ["H", "2i", 0.442, 0.2684, -0.0007], ["H", "2i", 0.433, 0.1794, 0.4622], ["H", "2i", 0.5191, 0.0265, 0.8084], ["Cu", "1a", 0, 0, 0], ["C", "2i", 0.0242, 0.1879, 0.2213], ["C", "2i", 0.0676, 0.9046, 0.6442], ["C", "2i", 0.0863, 0.1779, 0.3104], ["C", "2i", 0.1889, 0.2694, 0.173], ["C", "2i", 0.1949, 0.888, 0.8205], ["C", "2i", 0.2715, 0.6455, 0.3325], ["C", "2i", 0.2859, 0.9782, 0.6863], ["C", "2i", 0.3074, 0.4599, 0.8651], ["C", "2i", 0.3099, 0.3729, 0.5677], ["C", "2i", 0.3219, 0.7488, 0.4196], ["C", "2i", 0.3495, 0.9691, 0.7747], ["C", "2i", 0.3676, 0.4093, 0.2054], ["C", "2i", 0.3599, 0.4778, 0.6546], ["C", "2i", 0.3791, 0.2923, 0.0631], ["C", "2i", 0.4296, 0.5293, 0.2947], ["C", "2i", 0.4694, 0.2601, 0.5302], ["Cl", "2i", 0.1595, 0.7777, 0.0683]], "relaxed_in": "r²SCAN+rVV10", "starting_structure": "a measured one from the Crystallography Open Database"}, "ground_state": {"method": "r²SCAN+rVV10", "program": "our DFT code", "energy_above_hull_meV_per_atom": 186, "magnetic_order": "ferromagnetic", "kind_of_order_is_decided_in_this_method": false}, "notes_on_the_results": {"notes": ["What a shell has below the lowest energy that is counted, as in the 2s bands of N, O and F, is left out, so its count can be short. That limit may run through a band here, so the marks and centres of H 1s may depend on it.", "The remaining notes are on the crystal's structure and ground state.", "The magnetic order is undecided, since the lowest states are too close to rank with confidence."]}, "run_times": {"this_property": ["Our DFT code, r²SCAN+rVV10 single point with density of states (67 atoms, 60 k-points, 320-point k-mesh for the density of states, spin-polarised): 5.5 min on 16 vCPUs (AMD EPYC)."]}}